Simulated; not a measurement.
{"formula": "Zr4Ni7Ge6", "space_group": "Im-3m", "property": "optical response and colour of a metal", "method": {"name": "r²SCAN", "program": "dft", "known_error": "In our tests on 21 metals, its reflectance near 633 nm missed the measured one by 4 percentage points in the median, but by 19 to 28 in copper, TiN and AuAl₂, and in an earlier test by 38 in VN."}, "notes": ["The spectrum is that of independent particles, without local fields or spin–orbit coupling. The free electrons' damping isn't calculated, but taken as 0.1 eV. The transitions between bands are smeared by 0.1 eV, and their lifetimes, which would smooth peaks and dips, are left out.", "A reflectance is a flat surface's at normal incidence, and the colour is that of its mirror reflection in daylight. They and ε are means over polarisations. The film is free-standing and has that mean ε, and the sunlight is AM1.5G. The sphere is far smaller than the wavelength, and a value for a range is a mean over photon energy.", "These are the figures of the magnetic order that is given, and can change much with that order. The plasma energy and colour can be far off if the moments are false.", "The lowest plasmon is taken as the first energy at which ε₁ rises through zero with an ε₂ under 2, or under 5 if that zero is sharp. The strongest peak of energy loss can lie far higher. Over 8 eV ε₁ often grazes zero, so the plasmon can be many eV wide, and another zero could have counted. Its energy hasn't been tested against measurement."], "caution": "The crystal's structure or ground state is in some doubt; see the notes after the results.", "values": {"unscreened_plasma_energy_of_free_electrons_eV": 2.46, "lowest_plasmon_eV": 17.66, "interband_onset_eV": null, "reflectance_percent": {"450 nm": 46, "550 nm": 49, "633 nm": 52, "650 nm": 53}, "permittivity_at_633_nm": {"ε1": 4.1, "ε2": 21}, "interband_ε2": {"0.5 eV": 31, "0.75 eV": 21, "1 eV": 22, "1.25 eV": 29, "1.5 eV": 30, "2 eV": 21, "3 eV": 17, "5 eV": 12}, "colour_CIELAB": {"L*": 76, "a*": 1, "b*": 3, "C*": 3}, "sunlight_absorbed_by_an_opaque_piece_percent": 47, "daylight_through_a_10_nm_film_percent": 23, "absorption_of_a_small_sphere_in_water_um2_per_um3": {"400 to 700 nm": 12, "700 to 1350 nm": 4.1}, "mean_interband_ε2_from_800_to_2500_nm": 25}, "structure": {"cell": {"a": 7.899}, "sites": [["Zr", "8c", 0.25, 0.25, 0.25], ["Ni", "2a", 0, 0, 0], ["Ni", "12d", 0.25, 0, 0.5], ["Ge", "12e", 0.3174, 0, 0]], "relaxed_in": "r²SCAN", "starting_structure": "a guess, made by putting other elements into another crystal's structure, and relaxing or resizing it with learned potentials"}, "ground_state": {"method": "r²SCAN", "program": "dft", "energy_above_hull_meV_per_atom": 60, "magnetic_order": "ferromagnetic"}, "notes_on_the_results": {"notes": ["The mean ε₁ first rises through zero at 0.67 eV, but with an ε₂ of 23 that is too damped to count as a plasmon. The lowest zero that is sharp, or has little loss, is the plasmon at 17.66 eV.", "Up to 8 eV, the mean ε₂ of the transitions between bands has a local peak of 32 at 1.4 eV. It is already over 1 at 0.3 eV, the lowest energy that is looked at, so no onset is given. A clear window, in which it stays under 1 just above the plasmon, is looked for only where the plasmon lies under 5 eV.", "The absorption of a small sphere of it in water has no strong, clear peak between 0.5 and 5 eV, but rises to 45 μm² per μm³ by 5 eV. The sphere's plasmon needs ε₁ near −3.5 and a small ε₂.", "The remaining notes are on the crystal's structure and ground state.", "DFT often gives a metal weak moments that the real one lacks, so this one's may not be real."]}, "run_times": {"this_property": ["r²SCAN single point with independent-particle optics (17 atoms, 8×8×8 k-mesh, 263 bands, k·p interpolation between the k-points, spin-polarised): 77 s on 16 vCPUs (Intel Xeon)."]}}